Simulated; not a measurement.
{"property": "capture of carriers at a defect's level", "host": "germanium", "formula": "Ge", "space_group": "Fd-3m", "defect": "Y on a site of Ge", "symbol": "Y_Ge", "level": "(+1/0)", "series": ["Capture at the levels of Y_Ge in germanium", "Capture at the (+1/0) level of Y_Ge in germanium, alone and with a neighbouring defect", "Capture at the (+1/0) level of defects on a site of Ge in germanium", "Capture at the (+1/0) level of Y on a group-IV site, in several hosts"], "method": "Every value is calculated by DFT, and not measured, in our plane-wave PAW DFT code. Each is under its method's name: the screened hybrid HSE06; DD-r²SCAN, which is r²SCAN with a share of 1/ε∞ = 0.065 of unscreened exact exchange; the middle-range hybrid HISS; or plain r²SCAN, whose gap is too narrow. The cell has 216 sites, on the measured lattice (at 298 K, doi:10.1107/S0021889875010965), with a shifted 2×2×2 k-mesh and smooth cutoffs centred on 360 eV (HSE06 and HISS) and 390 eV (DD-r²SCAN and r²SCAN). The defect's runs and the band edges take large frozen cores for Ge. Each charge's start came from a search of many sites, shapes and spins in r²SCAN and HSE06. HSE06 relaxed those starts. To find two states that a downhill path joins, one charge's structure is then given the other charge and relaxed. Each method relaxed both states at those spins, and followed each along the line through the minima, with closed shells kept unpolarised. Lower electronic states were searched for at both minima's structures, and not at the other points. The points take a looser SCF tolerance than the default, which moved a test's energy by under 0.2 meV. Where the carrier leaves its orbital on the defect, the difference of the two curves is extended as a straight line. Levels have Kumagai and Oba's correction (Phys. Rev. B 89, 195205), and count from that method's own band edges. Cross-sections follow Alkauskas, Yan and Van de Walle (Phys. Rev. B 90, 075202), on each method's anharmonic curves. All take HSE06's electron–phonon coupling with the bands within 26 meV of the edge, uncorrected for the cell's charge, and a point charge's Sommerfeld factor at HSE06's harmonic mean mass. That analysis is by our own code. There is no spin–orbit coupling, dispersion term, vibrational entropy or narrowing of the gap by vibrations.", "lab_check": {"result": "This kind missed most of the marks that were set before it was compared with measurements. Only its levels passed. The figures are HSE06's, mostly for Si, Ge and GaN, and no gate oxide or silicon nitride was checked.", "levels": "Passed in HSE06 and DD-r²SCAN, and missed in the other two. 55 of 57 were found, and missed by 0.13 eV on average (10% of the gap), and by up to 0.67. DD-r²SCAN's missed by 0.13, HISS's by 0.18 and r²SCAN's by 0.28. Differences within a host missed by 0.14 eV, which is 90% of their mean size, though those over 0.2 eV had the right sign in 93% of pairs. The only three in oxides (Ga₂O₃ and ZnO) were all about 0.4 eV too shallow (34 to 71% of their depth). HSE06's gaps of GaN and AlN are 8% too narrow, and the other hybrids' 5 to 16% too wide. Oxides' gaps may be further off.", "relaxation_energies": "Missed. 20 were too large by 0.17 eV on average (53% of the measured mean), as an offset and not a factor, and the other hybrids' were larger still. In GaN about 0.07 eV of that comes from how the measured ones are defined. Changes within a host were good to 28%, and those over 0.1 eV had the right sign in 96% of pairs. Ten phonon energies were 37% too low, largely as they leave out the ions beyond the cell.", "light": "Missed. All 16 energies were too low, by 0.45 eV on average (17%; DD-r²SCAN's missed by 12% and HISS's by 11%) and by up to 1.3 in ZnO, though changes over 0.2 eV within a host all had the right sign. Ten widths in GaN were within 11% on average, but their order was unreliable.", "cross_sections": "Missed badly. 30 of 44 got a value. The 16 that release under three times their relaxation energy were off by a median factor of 10, and by up to 10⁵. The other 14 were off by a median factor of about 6,000, and by up to 10¹⁰ or more, nearly all too low, as were all 7 at attractive centres.", "barriers": "Missed. The cross-sections' own had a value for only 11, which missed by 0.02 eV on average, or as much as their size. Of the 16 classical barriers on the curves, 8 were under 0.1 eV, and the rest were 0.12 to 2.3 eV. So a high barrier or a small cross-section here doesn't show that the real capture is slow."}, "known_error": "A random sample, of 69 levels of 25 defects, was repeated in HSE06 in a cell about twice as large, at one k-point. In gaps over 2 eV the levels moved by 0.3% of the gap on average, the relaxation energies by 1.5% of their mean and the barriers by 5% of theirs. In narrower gaps those were 1.3%, 7% and 27%, the last mostly in a few cases. Cross-sections typically moved under twofold, but at worst by over 10⁵ (in Ge). By the later, fuller set of those repeats, about one in nine distances between the minima, and one in seven Huang–Rhys factors, moved by 10% or more. Searching 26 crossings in all coordinates changed their barriers by about 20% of their mean, and lowered 5 by over 0.1 eV. In a small cell, VASP's HSE06 repeated 172 sums of the two relaxation energies to 0.3% of their mean in the wider gaps, and to 0.5% in the narrower. In one more it ended in another electronic state, and was 55% higher. A barrier that rests on an extended curve is rough. Searching 47 defects again, with three times the random moves, found a state that was over 0.1 eV lower at 5 of their 154 stable charges (3%), all in oxides.", "definitions": "Q is the mass-weighted distance along the straight line from the higher charge's minimum (x = 0) to the lower's (x = 1). A charge's relaxation energy is its energy at the other's structure above its own minimum. Its phonon energy is from the cell's curvature along Q about that minimum, and its Huang–Rhys factor counts the phonons in its relaxation. A barrier on the curves is the least classical energy at which the two states meet, with the carrier at its band's edge. Tunnelling or a crossing off the line can make a real activation energy far lower, and a repulsive centre's field adds to it. Marcus's is (released − λ)²/4λ, for the mean relaxation energy λ, where the two are within twofold. A capture is inverted if it releases more than the final charge's relaxation energy. Light's energies are vertical ones, between the level and that band's edge. They're given where they lie in the gap and both charges keep the carrier on the defect, and don't show that it glows. A width is at half height, for a Gaussian. It takes one vibration along the line for all those in the cell, and so is narrower than they would give wherever soft and stiff ones both take part. A cross-section is for direct capture by many phonons alone, into one final structure, and is the coefficient over √(3kT/m), with the density-of-states mass. It leaves out capture through excited or hydrogen-like states, other vibrations, Auger capture and light, so a real one can be far larger. The carrier is taken to be in its band, though many oxides trap holes by themselves. A host's atom between the sites, with an empty site beside it, has sometimes just swung aside by about 1 Å, with its bonds whole. A small v is a vacancy.", "notes_with_values_in_HSE06_unless_they_name_another_method": ["Some of these results are doubtful; see the notes after them."], "band_gap_eV": {"HSE06": 0.79, "DD-r²SCAN": 0.7, "HISS": 1.06, "r²SCAN": 0.45}, "level_above_valence_band_eV": {"HSE06": 0.05, "DD-r²SCAN": 0.02, "HISS": 0.13}, "distance_between_the_minima_u½Å": {"HSE06": 1.17, "DD-r²SCAN": 1.13, "HISS": 1.63}, "longest_move_of_an_atom_Å": {"HSE06": 0.06, "DD-r²SCAN": 0.06, "HISS": 0.12}, "states": [{"charge": 1, "net_spin_μB": 0, "structure_in_HSE06": "One Y lies between the sites, with 10 Ge at 2.70 to 3.69 Å. A 4-fold site of Ge is empty, 1.67 Å from the Y.", "relaxation_energy_eV": {"HSE06": 0.04, "DD-r²SCAN": 0.02, "HISS": 0.05}, "phonon_energy_meV": {"HSE06": 15, "DD-r²SCAN": 15, "HISS": 13}, "Huang_Rhys_factor": {"HSE06": 2.5, "DD-r²SCAN": 1.4, "HISS": 4.2}}, {"charge": 0, "net_spin_μB": 1, "structure_in_HSE06": "One Y lies between the sites, with 10 Ge at 2.69 to 3.62 Å. A 4-fold site of Ge is empty, 1.67 Å from the Y.", "relaxation_energy_eV": {"HSE06": 0.04, "DD-r²SCAN": 0.03, "HISS": 0.07}, "phonon_energy_meV": {"HSE06": 16, "DD-r²SCAN": 15, "HISS": 14}, "Huang_Rhys_factor": {"HSE06": 2.5, "DD-r²SCAN": 2.3, "HISS": 4.6}}], "electron_capture": {"reaction": "Y_Ge(+1) + e⁻ → Y_Ge(0)", "centre": "attractive", "energy_released_eV": {"HSE06": 0.74, "DD-r²SCAN": 0.69, "HISS": 0.93}, "barrier_rests_on_an_extended_curve_in": "HSE06, DD-r²SCAN and HISS", "barrier_on_the_curves_eV": {"HSE06": 2.5, "DD-r²SCAN": "over 2.5", "HISS": "1.8 to over 2.5, by where the extension begins"}, "Marcus's_barrier_eV": {"HSE06": "over 2.5", "DD-r²SCAN": "over 2.5", "HISS": "over 2.5"}, "emitted_light_eV": {"HSE06": 0.7, "DD-r²SCAN": 0.65, "HISS": 0.86}, "its_width_at_0_K_eV": {"HSE06": 0.06, "DD-r²SCAN": 0.05, "HISS": 0.08}, "absorbed_light_that_frees_the_carrier_eV": {"HSE06": 0.78, "HISS": 0.98}, "doubts_on_the_cross_section": "In HSE06 the capture releases over three times its relaxation energy, where one vibration gives far too little, and other routes usually take over. An attractive centre often captures much faster through its hydrogen-like states.", "direct_multiphonon_cross_section_at_300_K_cm²": {"HSE06": "under 1e-24", "DD-r²SCAN": "under 1e-24"}, "in_HSE06": {"coupling_eV_per_u½Å": 0.0069, "coupling_taken_at": "Y_Ge(0)", "Sommerfeld_factor_at_300_K": 3.8}}, "hole_capture": {"reaction": "Y_Ge(0) + h⁺ → Y_Ge(+1)", "centre": "neutral", "energy_released_eV": {"HSE06": 0.05, "DD-r²SCAN": 0.02, "HISS": 0.13}, "barrier_rests_on_an_extended_curve_in": "HSE06", "barrier_on_the_curves_eV": {"HSE06": 0.0, "DD-r²SCAN": 0.0, "HISS": 0.03}, "Marcus's_barrier_eV": {"HSE06": 0.0, "DD-r²SCAN": 0.0, "HISS": 0.02}, "emitted_light_eV": {"HISS": 0.08}, "its_width_at_0_K_eV": {"HISS": 0.06}, "absorbed_light_that_frees_the_carrier_eV": {"HSE06": 0.09, "HISS": 0.2}, "direct_multiphonon_cross_section_at_300_K_cm²": {"HSE06": 1.2e-14, "DD-r²SCAN": 1.7e-14}, "its_range_among_the_hybrids_in_decades": 0.2, "in_HSE06": {"coupling_eV_per_u½Å": 0.018, "coupling_taken_at": "Y_Ge(+1)", "Sommerfeld_factor_at_300_K": 1.0, "coefficient_at_300_K_cm³_per_s": 2.3e-07, "cross_section_cm²": {"150 K": 2.2e-14, "450 K": 8.4e-15}, "its_activation_energy_near_300_K_eV": -0.02}}, "agreement_between_methods": {"the_level_lies": {"in the gap's lower half": "HSE06, DD-r²SCAN and HISS"}, "the_lower_barrier_on_the_curves_is": {"the hole's": "HSE06 and DD-r²SCAN"}, "the_electron's_capture_is": {"inverted": "HSE06, DD-r²SCAN and HISS"}, "the_hole's_capture_is": {"inverted": "HSE06 and HISS", "not inverted": "DD-r²SCAN"}, "range_of_λ_among_the_hybrids_as_percent_of_its_mean": 79}, "atoms_in_HSE06": {"orbital_that_takes_the_carrier": "By Löwdin's projections at x = 0.5 and one k-point, which can make like atoms differ, it has 19% on Ge1 (mostly p), 6% on Ge3 (mostly p) and 6% on Ge4 (mostly p), and 20% on the half of the atoms that is furthest from the defect.", "bonds_and_near_distances_that_change_most_Å_from_+1_to_0": ["Ge1–Y1 3.688 → 3.622", "Ge5–Ge2 2.643 → 2.609", "Ge7–Ge4 2.642 → 2.609", "Ge6–Ge3 2.642 → 2.609", "Ge5–Y1 2.880 → 2.896", "Ge7–Y1 2.880 → 2.897"], "columns": "atom | place at x = 0, in Å from the defect's middle | move to x = 1, in Å | moments at x = 0 and 1, in μB", "nearest_atoms": ["Y1 | 0.48 0.48 0.48 | 0.00 0.00 0.00 | 0.00 0.03", "Ge1 | -1.65 -1.65 -1.65 | 0.04 0.04 0.03 | 0.00 0.19", "Ge2 | 0.85 -2.17 0.85 | 0.02 0.01 0.02 | 0.00 0.05", "Ge3 | 0.85 0.85 -2.17 | 0.02 0.02 0.01 | 0.00 0.05", "Ge4 | -2.17 0.85 0.85 | 0.01 0.02 0.02 | 0.00 0.05", "Ge5 | 2.37 -0.61 2.37 | 0.01 -0.02 0.01 | 0.00 0.03", "Ge6 | 2.37 2.37 -0.61 | 0.01 0.01 -0.02 | 0.00 0.03", "Ge7 | -0.61 2.37 2.37 | -0.02 0.01 0.01 | 0.00 0.03", "Ge8 | -3.21 -3.21 -0.45 | 0.00 0.00 -0.04 | 0.00 0.04", "Ge9 | -0.45 -3.21 -3.21 | -0.04 0.00 0.00 | 0.00 0.04"]}, "curves_in_HSE06": {"columns": "x | Q in u½Å | the cell's energy in eV above its own minimum, of Y_Ge(+1) | of Y_Ge(0). Brackets mark a point that the curve leaves out, as one charge's electrons are changing their state there or before it, and a dash one that wasn't obtained.", "points": ["-8.38 | -9.84 | 2.600 | (3.294)", "-6.13 | -7.20 | 1.399 | 1.956", "-4.00 | -4.69 | 0.597 | 0.967", "-1.92 | -2.25 | 0.138 | 0.332", "0.00 | 0.00 | 0.000 | 0.040", "0.25 | 0.29 | 0.002 | 0.022", "0.50 | 0.59 | 0.010 | 0.010", "0.75 | 0.88 | 0.021 | 0.002", "1.00 | 1.17 | 0.038 | 0.000", "2.87 | 3.38 | (0.248) | 0.142", "4.85 | 5.69 | (0.734) | 0.550", "7.16 | 8.41 | (1.580) | 1.393", "9.41 | 11.05 | – | 2.678"]}, "host_crystal": {"primitive_cell_Å": ["0.0000 2.8289 -2.8289", "-2.8285 -2.8288 0.0000", "0.0000 2.8289 2.8289"], "supercell_matrix": [[3, 6, 3], [3, 0, 3], [3, 0, -3]], "nearest_image_Å": 17, "means_over_directions_in_HSE06": {"optical_permittivity": 15.36, "static_permittivity": 15.4}, "masses_of_one_band_and_valley_in_HSE06": {"electron": {"density_of_states": 0.21, "harmonic_mean": 0.12}, "hole": {"density_of_states": 0.39, "harmonic_mean": 0.077}}}, "notes_on_the_results": {"notes_with_values_in_HSE06_unless_they_name_another_method": ["In Y_Ge(+1), Y has left its site.", "In Y_Ge(0), Y has left its site.", "Y_Ge(0) is never the lowest charge (a negative U), by at least 0.01 eV: +1 and -1 are equal at 0.04 eV from the valence band's edge.", "In HISS an atom ended over 0.25 Å from its start, so the values are for another structure than HSE06's.", "In HISS the range of the electron's barrier includes an extension from a point at which two orbitals seem to mix, which tends to be too high.", "In r²SCAN a carrier spread over the cell on relaxing, so there are no values."]}, "run_times": ["HSE06 relaxation and search for lower electronic states in our DFT code, 3 runs (216 atoms): 34 to 42 s each on one H100.", "HSE06 in our DFT code: both charges' relaxations, the points of both curves, and the searches for lower electronic states (216 atoms): 381 s on one H100.", "HSE06 relaxation of the perfect supercell, and band edges in the primitive cell, in our DFT code (216 atoms): 15 s on one H100.", "HSE06 electron–phonon couplings with the band edges in our DFT code (216 atoms): 248 s on one H100.", "DD-r²SCAN in our DFT code: both charges' relaxations, the points of both curves, and the searches for lower electronic states (216 atoms): 633 s on one H100.", "DD-r²SCAN relaxation of the perfect supercell, and band edges in the primitive cell, in our DFT code (216 atoms): 21 s on one H200.", "HISS in our DFT code: both charges' relaxations, the points of both curves, and the searches for lower electronic states (216 atoms): 407 s on one H100.", "HISS relaxation of the perfect supercell, and band edges in the primitive cell, in our DFT code (216 atoms): 36 s on one H200.", "r²SCAN in our DFT code: both charges' relaxations, the points of both curves, and the searches for lower electronic states (216 atoms): 6,785 s on 32 vCPUs (Intel Xeon).", "r²SCAN relaxation of the perfect supercell, and band edges in the primitive cell, in our DFT code (216 atoms): 46 s on 32 vCPUs (AMD EPYC)."]}